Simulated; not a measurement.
{"subject": "A step of wet etching: the Si–Si bond of SiH₂(SiH₃)–SiH₃, attacked in water by H₂O₂ with F⁻, as an oxidant, with 3 further water molecules", "context": "The cluster is a free molecule that stands for one site of silicon, with no lattice to hold it. The etchant is met in buffered HF with H₂O₂. Clusters and etchants are crossed systematically, so this needn't be a workable etch, and one step's rate isn't a film's etch rate.", "cluster_smiles": "[SiH3][SiH2:1][SiH3:2]", "etchant_smiles": "[OH:3][OH:4].[F-]", "numbered_atoms": "1 is the centre, 2 leaves it, and 3 or an atom like it attacks, and parts from 4. Protons on N, O, S and halogens are free to move, so the names are of the starting forms.", "total_charge": -1, "method": {"search": "A learned potential (OrbMol-v2), with a correction for the solvent that we fitted to DFT, searched at random for the complexes, intermediates and saddles, with protons passing directly or by way of the other molecules. It kept only paths on which the named etchant breaks the named bond, though a water may bind the centre too, and which leave the cluster's other bonds whole. So an attack by another of the molecules, on another bond or on a capping group may be faster. Most of that search ran on a quicker network that we taught to copy the potential, which then refined the lowest. All structures are closed shells, so no path by way of radicals, or of the solid's own electrons and holes, was searched.", "structures_and_vibrations": "B3LYP-D4 in PySCF, in a C-PCM continuum of water with SMD's radii (but at least 2 Å for metals), then converged the lowest candidates, followed each saddle downhill to both its ends by relaxations in short steps, and gave the vibrations, by differences of its forces. Its basis is def2-SVP on H to F, and def2-TZVP on heavier atoms without the main groups' f functions, with diffuse functions on N, chalcogens and halogens. Every structure, vibration and energy here is from DFT or beyond. ", "energies": "Final energies are single points by PySCF, in the def2-TZVPD basis with density fitting, in SMD's continuum of water at 25 °C, with SMD18's radii for Br and I and at least 2 Å for each metal. Elements past Kr have def2's scalar-relativistic core potentials, and there is no other relativity, no spin–orbit coupling and no counterpoise correction. The second continuum is C-PCM, with 1.2 times the van der Waals radii (1.32 Å for H, and at least 2.4 Å for metals) and no surface tensions. The values in a vacuum are on the same structures. There most ions with two or more negative charges don't bind their last electrons, which only the basis holds in. CCSD(T) is a composite estimate of its basis limit in a vacuum, with ωB97M-V's solvation energy added: Hartree–Fock in quadruple zeta, MP2's correlation extrapolated from triple and quadruple zeta (both by PySCF), and Psi4's DLPNO-CCSD(T) less its local MP2 in triple zeta, with its normal cut-offs, but for a tight one on pairs and looser ones on triples. The bases are jun-cc-pV(n+d)Z for H, B to F and Al to Cl, cc-pwCVnZ for the d block, and aug-cc-pwCVnZ less its highest diffuse shell for the heavier p block, with core potentials from Cu on. The d block's outer cores and the heavier p block's d shells are correlated, and other cores are frozen. On 14 small reactions of ours, the local approximation was 0.014 eV (0.6% of their mean size) from canonical CCSD(T) on average, and at most 0.04 eV (3%), and bound every complex a little too weakly.", "charges_and_bond_orders": "Charges, Wiberg's bond orders (both in intrinsic atomic orbitals) and frontier levels are ωB97M-V's in SMD. Atoms are numbered by their lines in that point's own structure, and angles are in degrees.", "free_energies": "A free energy adds to each method's energy the zero-point and thermal terms of a rigid rotor and harmonic oscillator, with Grimme's free-rotor entropy for soft modes, at 1 mol/L. Each state is the lowest arrangement that was found for it, with no symmetry number or entropy of conformers, so values are for one bond. Changes of conformer and of hydrogen bonds, the moves of protons away from an intermediate's centre or within the reactants' and products' complexes, and a metal's uptake of water are all taken to be fast.", "barriers_and_rates": "The barrier is the largest rise in free energy along the path, from the separate reactants, their complex, or any intermediate that is reached before that rise's top. B3LYP-D4, with estimated thermal terms, judges which minima off the path are so reached. But where such a minimum seemed deep enough to raise the barrier, and its way in lay within about 30 kJ/mol of that top, ωB97M-V at 25 °C settles it for all methods. Every method's barrier is along the path that is lowest by ωB97M-V, which needn't be its own lowest. Rates are Eyring's, with no tunnelling or recrossing. The continuum is that of pure water at 25 °C at every temperature, which is a rough stand-in for a hot or concentrated bath, and its own entropy is counted in the energy. Bringing molecules together costs a gas's entropy here, so a barrier from the separate reactants probably grows too fast with temperature, by roughly 15 kJ/mol in 100 K, and these rates give no reliable activation energy."}, "known_errors": "These calculations missed their check against measurements, in every method. On 31 measured rates of molecules in water, ωB97M-V's barriers are 13 kJ/mol (17%) off on average, which is over a hundredfold in rate. It orders 49 of 53 clearly different pairs of molecules' rates rightly, but its differences are about as far off as the measured ones are large. Against 19 etch rates of Si, Ge and their compounds, each taken as one site's barrier, it's 27 kJ/mol (30%) off, and orders only 16 of 21 clear pairs rightly, so it doesn't predict selectivities. Its 22 activation energies are 30 kJ/mol (51%) too low on average. No molecule tested an oxidation, fluoride's attack on Si, or any bond of Si or Ge but Si–O, and nothing tested HfO₂, ZrO₂, a low-k film or any III–V compound but AlN. For Si–Si and Si–H bonds, ωB97M-V's barriers are 4 kJ/mol (5%) off on average against five etch rates of silicon, in baths with no oxidant. In our oxidations by peroxides, ωB97M-V is on average 14 kJ/mol (about 12% of the barrier) above CCSD(T) at 100 highest saddles whose O–O is over 1.7 Å, by up to 49, but on average level with it at 292 shorter ones. So a barrier with a long O–O is probably too high, and its choice between two mechanisms with unlike O–O lengths is unreliable. The products' complex is the lowest oxidised form that was found, which may lie further steps beyond the last saddle. In our own tests, three new searches in place of the one, with an earlier and less thorough way of following them up, moved 102 barriers by 4 kJ/mol (6%) on average, 13 of them by over 10, and by at most 26. Converging and vibrating the structures again in a triple-zeta basis on every atom moved 21 smaller cases' barriers by 1.2 kJ/mol (1.4%) on average, and by at most 4. The forces leave out the grid's response. Adding it, on a finer grid, moved 34 structures' free energies by 0.3 kJ/mol on average (0.4% of a typical barrier), and by at most 3.", "separate_reactants": {"about": "The zero of every level is the cluster alone at 1 mol/L, and the etchant together with its waters at 1 mol/L, each in the continuum. That leaves out the coming together of F⁻ and H₂O₂ from a dilute bath, whose free energy is −6 kJ/mol by ωB97M-V at 1 mol/L, from three waters round each. The etchant's waters are arranged as in a further search, for forms with fewer hydrogen bonds, whose softer vibrations lower the free energy. ", "cluster": {"centre": "Si2", "centre's_charge": 0.2, "centre's_neighbours": [{"atoms": "Si2–Si3", "group": "SiH₃, which leaves", "length_ang": 2.348, "bond_order": 1.01, "charge": 0.4}, {"atoms": "Si2–Si1", "group": "SiH₃", "length_ang": 2.347, "bond_order": 1.01, "charge": 0.4, "angle_from_the_leaving_atom": 111}, {"atoms": "Si2–H7", "group": "H", "length_ang": 1.489, "bond_order": 0.96, "charge": -0.11, "angle_from_the_leaving_atom": 110}, {"atoms": "Si2–H8", "group": "H", "length_ang": 1.489, "bond_order": 0.96, "charge": -0.11, "angle_from_the_leaving_atom": 110}], "highest_filled_eV": -9.796, "lowest_empty_eV": 1.121}, "etchant_with_its_waters": {"molecules": "H₂O₂ + F⁻ + 3 H₂O", "highest_filled_eV": -10.671, "imaginary_modes_counted_as_real_per_cm": ["10i"]}}, "mechanism": "oxidation in several steps", "lowest_path_found": [{"point": "the reactants' complex", "molecules": "Si₃H₈ + H₂O₂ + F⁻ + 3 H₂O", "free_energy_at_25_C_kJ_per_mol": {"ωB97M-V": 40.4, "PBE0-D3(BJ)": 37.7, "r²SCAN-D4": 36.2, "LC-ωPBE-D3(BJ)": 41.9, "CCSD(T)": 44.1, "ωB97M-V in C-PCM": 42.4}, "energy_without_thermal_terms_by_ωB97M-V_kJ_per_mol": -30.0, "centre": "Si2", "centre's_charge": 0.2, "centre's_neighbours": [{"atoms": "Si2–Si3", "group": "SiH₃, which leaves", "length_ang": 2.347, "bond_order": 1.01, "charge": 0.4}, {"atoms": "Si2–Si1", "group": "SiH₃", "length_ang": 2.347, "bond_order": 1.01, "charge": 0.39, "angle_from_the_leaving_atom": 110}, {"atoms": "Si2–H13", "group": "H", "length_ang": 1.486, "bond_order": 0.96, "charge": -0.11, "angle_from_the_leaving_atom": 111}, {"atoms": "Si2–H14", "group": "H", "length_ang": 1.49, "bond_order": 0.96, "charge": -0.11, "angle_from_the_leaving_atom": 109}]}, {"point": "saddle 1", "what": "Between the two ends of its descents, Si3–O5 forms, H19 moves from O5 to O9 and H24 moves from O9 to F6.", "unstable_mode_per_cm": "116i", "that_mode_mostly_changes": ["Si3–O5", "O5–H19"], "free_energy_at_25_C_kJ_per_mol": {"ωB97M-V": 94.7, "PBE0-D3(BJ)": 89.3, "r²SCAN-D4": 78.8, "LC-ωPBE-D3(BJ)": 100.9, "CCSD(T)": 104.6, "ωB97M-V in C-PCM": 85.3}, "energy_without_thermal_terms_by_ωB97M-V_kJ_per_mol": 23.5, "centre": "Si2", "centre's_charge": 0.17, "centre's_neighbours": [{"atoms": "Si2–Si3", "group": "SiH₃(O), which leaves", "length_ang": 2.349, "bond_order": 0.97, "charge": 0.47}, {"atoms": "Si2–Si1", "group": "SiH₃", "length_ang": 2.347, "bond_order": 1.01, "charge": 0.39, "angle_from_the_leaving_atom": 108}, {"atoms": "Si2–H13", "group": "H", "length_ang": 1.493, "bond_order": 0.95, "charge": -0.12, "angle_from_the_leaving_atom": 110}, {"atoms": "Si2–H14", "group": "H", "length_ang": 1.488, "bond_order": 0.95, "charge": -0.12, "angle_from_the_leaving_atom": 116}], "other_changing_bonds": [{"atoms": "Si3–O5", "length_ang": 2.244, "bond_order": 0.18}, {"atoms": "O5–H19", "length_ang": 1.437, "bond_order": 0.25}, {"atoms": "F6–H24", "length_ang": 1.079, "bond_order": 0.47}, {"atoms": "O9–H19", "length_ang": 1.062, "bond_order": 0.6}, {"atoms": "O9–H24", "length_ang": 1.288, "bond_order": 0.36}]}, {"point": "intermediate 1", "what": "an intermediate with the bond whole", "molecules": "Si₃H₉O₂⁻ + HF + 3 H₂O", "free_energy_at_25_C_kJ_per_mol": {"ωB97M-V": 91.7, "PBE0-D3(BJ)": 87.7, "r²SCAN-D4": 77.4, "LC-ωPBE-D3(BJ)": 101.0, "CCSD(T)": 99.7, "ωB97M-V in C-PCM": 82.1}, "energy_without_thermal_terms_by_ωB97M-V_kJ_per_mol": 15.3, "centre": "Si2", "centre's_charge": 0.15, "centre's_neighbours": [{"atoms": "Si2–Si3", "group": "SiH₃(O), which leaves", "length_ang": 2.364, "bond_order": 0.94, "charge": 0.52}, {"atoms": "Si2–Si1", "group": "SiH₃", "length_ang": 2.347, "bond_order": 1.01, "charge": 0.39, "angle_from_the_leaving_atom": 108}, {"atoms": "Si2–H13", "group": "H", "length_ang": 1.493, "bond_order": 0.95, "charge": -0.12, "angle_from_the_leaving_atom": 109}, {"atoms": "Si2–H14", "group": "H", "length_ang": 1.492, "bond_order": 0.95, "charge": -0.13, "angle_from_the_leaving_atom": 119}]}, {"point": "saddle 2", "what": "Between the two ends of its descents, Si2–O5 forms, Si2–Si3 breaks, O4–O5 breaks, H19 moves from F6 to O9, H20 moves from O7 to O4, H22 moves from O8 to O7 and H25 moves from O9 to O8.", "unstable_mode_per_cm": "526i", "that_mode_mostly_changes": ["O4–O5", "Si2–O5"], "free_energy_at_25_C_kJ_per_mol": {"ωB97M-V": 122.8, "PBE0-D3(BJ)": 107.3, "r²SCAN-D4": 76.4, "LC-ωPBE-D3(BJ)": 149.6, "CCSD(T)": 116.9, "ωB97M-V in C-PCM": 108.9}, "energy_without_thermal_terms_by_ωB97M-V_kJ_per_mol": 56.2, "centre": "Si2", "centre's_charge": 0.16, "centre's_neighbours": [{"atoms": "Si2–Si3", "group": "SiH₃(O), which leaves", "length_ang": 2.463, "bond_order": 0.69, "charge": 0.66}, {"atoms": "Si2–Si1", "group": "SiH₃", "length_ang": 2.349, "bond_order": 1.0, "charge": 0.37, "angle_from_the_leaving_atom": 103}, {"atoms": "Si2–O5", "group": "O(O)(Si)", "length_ang": 2.552, "bond_order": 0.18, "charge": -0.59, "hydrogen_bonds_accepted": 1, "angle_from_the_leaving_atom": 42}, {"atoms": "Si2–H13", "group": "H", "length_ang": 1.491, "bond_order": 0.94, "charge": -0.14, "angle_from_the_leaving_atom": 127}, {"atoms": "Si2–H14", "group": "H", "length_ang": 1.495, "bond_order": 0.94, "charge": -0.13, "angle_from_the_leaving_atom": 105}], "other_changing_bonds": [{"atoms": "O4–O5", "length_ang": 1.657, "bond_order": 0.77}, {"atoms": "F6–H19", "length_ang": 1.018, "bond_order": 0.55}, {"atoms": "O9–H19", "length_ang": 1.401, "bond_order": 0.27}]}, {"point": "the products' complex", "molecules": "Si₃H₈OF⁻ + 4 H₂O", "free_energy_at_25_C_kJ_per_mol": {"ωB97M-V": -461.5, "PBE0-D3(BJ)": -432.3, "r²SCAN-D4": -446.3, "LC-ωPBE-D3(BJ)": -444.2, "CCSD(T)": -462.2, "ωB97M-V in C-PCM": -470.1}, "energy_without_thermal_terms_by_ωB97M-V_kJ_per_mol": -537.6, "centre": "Si2", "centre's_charge": 0.9, "centre's_neighbours": [{"atoms": "Si2–Si3", "group": "SiH₃(O), which leaves", "length_ang": 3.127, "bond_order": 0, "charge": 1.01}, {"atoms": "Si2–Si1", "group": "SiH₃", "length_ang": 2.354, "bond_order": 0.95, "charge": 0.3}, {"atoms": "Si2–O4", "group": "O(Si)", "length_ang": 1.822, "bond_order": 0.48, "charge": -1.03, "hydrogen_bonds_accepted": 1}, {"atoms": "Si2–F6", "group": "F", "length_ang": 1.857, "bond_order": 0.36, "charge": -0.66, "hydrogen_bonds_accepted": 1}, {"atoms": "Si2–H13", "group": "H", "length_ang": 1.491, "bond_order": 0.89, "charge": -0.19}, {"atoms": "Si2–H14", "group": "H", "length_ang": 1.484, "bond_order": 0.9, "charge": -0.19}]}], "barrier": {"at_25_C_kJ_per_mol": {"ωB97M-V": 122.8, "PBE0-D3(BJ)": 107.3, "r²SCAN-D4": 78.8, "LC-ωPBE-D3(BJ)": 149.6, "CCSD(T)": 116.9, "ωB97M-V in C-PCM": 108.9}, "range_over_the_methods_kJ_per_mol": 70.8, "that_range_as_percent_of_ωB97M-V's_barrier": 58, "by_ωB97M-V_it_runs": "from the separate reactants to saddle 2", "its_parts_by_ωB97M-V_kJ_per_mol": {"energy_in_a_vacuum": 3.2, "the_continuum": 53.0, "zero_point_energy": 4.6, "thermal_enthalpy": -5.7, "minus_T_times_entropy": 67.8}, "the_same_rise_by_the_structures'_B3LYP-D4_kJ_per_mol": 112.5}, "rates": [{"celsius": 25, "barrier_by_ωB97M-V_kJ_per_mol": 122.8, "log10_of_the_rate_per_second_with_1_mol_per_L_of_etchant_with_its_parts_together": {"ωB97M-V": -8.7, "PBE0-D3(BJ)": -6.0, "r²SCAN-D4": -1.0, "LC-ωPBE-D3(BJ)": -13.4, "CCSD(T)": -7.7, "ωB97M-V in C-PCM": -6.3}}, {"celsius": 80, "barrier_by_ωB97M-V_kJ_per_mol": 134.9, "log10_of_the_rate_per_second_with_1_mol_per_L_of_etchant_with_its_parts_together": {"ωB97M-V": -7.1, "PBE0-D3(BJ)": -4.8, "r²SCAN-D4": -0.7, "LC-ωPBE-D3(BJ)": -11.0, "CCSD(T)": -6.2, "ωB97M-V in C-PCM": -5.0}}], "net_reaction": {"about": "That bond's reaction with the neutral reagent, between separate molecules in the continuum with no explicit water, each at 1 mol/L but for water, which is pure. The path's own products may differ from these, as by taking up water. Against eight measured equilibria, ωB97M-V's net reactions are 28 kJ/mol (109%) too favourable for the four in which HF replaces a borate's OH, and 6 (47%) off on average for the rest.", "smiles": "OO + [SiH3][SiH2][SiH3] >> O + [SiH3]O[SiH2][SiH3]", "free_energy_at_25_C_kJ_per_mol": {"ωB97M-V": -490.0, "PBE0-D3(BJ)": -463.2, "r²SCAN-D4": -476.5, "LC-ωPBE-D3(BJ)": -479.0, "CCSD(T)": -498.5, "ωB97M-V in C-PCM": -492.0}, "energy_without_thermal_terms_by_ωB97M-V_kJ_per_mol": -505.6}, "other_saddles_or_held_points": {"about": "These are the structures' own B3LYP-D4 energies, with no thermal terms, above the reactants' complex. None is on the paths above.", "list": [{"between": ["the reactants' complex", "an adduct"], "is_a_saddle": true, "energy_kJ_per_mol": 54.9, "changing_bonds_ang": ["Si–O 2.25", "O–H 1.46", "F–H 1.07", "O–H 1.05", "O–H 1.30"]}, {"between": ["the products' complex", "an adduct"], "is_a_saddle": true, "energy_kJ_per_mol": 78.9, "changing_bonds_ang": ["Si–Si 2.44", "Si–O 1.80", "Si–O 2.57", "O–O 1.63", "O–H 1.28", "F–H 1.08"]}]}, "starts_in_the_search": 8122, "series": ["Si–SiH₃, with H or SiH₃ on the centre, in which what changes is the number of SiH₃ groups on the centre", "Si(SiH₃)–SiH₃, with H or OH on the centre, in which what changes is the number of OH groups on the centre", "Si(SiH₃)–SiH₃, with H or F on the centre, in which what changes is the number of F groups on the centre", "MH₂ with two M′H₃ groups, one of which leaves, in which what changes is the elements M and M′", "SiH₂(SiH₃)–SiH₃ with each etchant"], "structures_ang": {"the separate cluster": ["Si 0.111 -1.782 0.814", "Si -0.860 0.305 0.353", "Si 0.521 1.559 -1.073", "H 0.327 -2.533 -0.451", "H 1.427 -1.596 1.481", "H -0.759 -2.597 1.703", "H -2.189 0.105 -0.289", "H -1.071 1.049 1.626", "H -0.070 2.893 -1.359", "H 0.709 0.839 -2.360", "H 1.854 1.757 -0.445"], "the reactants' complex": ["Si -1.587 2.454 0.529", "Si -2.002 0.631 -0.890", "Si -2.124 -1.346 0.369", "O 1.018 -1.685 -1.523", "O 2.059 -2.619 -1.154", "F 2.038 0.518 -0.786", "O 1.345 2.789 -1.843", "O 1.837 0.073 1.739", "O 1.731 -2.636 1.529", "H -2.671 2.544 1.544", "H -0.297 2.272 1.244", "H -1.542 3.738 -0.219", "H -0.948 0.536 -1.933", "H -3.307 0.841 -1.578", "H -2.182 -2.551 -0.500", "H -0.961 -1.468 1.282", "H -3.360 -1.311 1.198", "H 1.419 -0.792 -1.269", "H 1.933 -2.704 -0.167", "H 1.588 1.909 -1.445", "H 0.546 2.612 -2.360", "H 1.004 0.472 2.033", "H 1.903 0.301 0.765", "H 1.724 -1.653 1.678", "H 0.834 -2.926 1.756"], "saddle 1": ["Si 1.217 -0.034 -3.488", "Si -0.699 -0.346 -2.169", "Si -0.337 -2.196 -0.768", "O 0.488 -1.137 1.980", "O -0.014 -0.563 0.736", "F -1.507 2.059 3.144", "O 1.692 1.453 0.367", "O 1.150 1.333 3.115", "O -2.147 0.502 1.481", "H 1.057 1.074 -4.470", "H 1.524 -1.274 -4.253", "H 2.397 0.277 -2.637", "H -1.835 -0.632 -3.094", "H -1.007 0.939 -1.485", "H 1.062 -2.522 -0.390", "H -1.384 -2.616 0.199", "H -0.550 -3.268 -1.840", "H 0.745 -0.329 2.490", "H -1.261 0.027 1.142", "H 1.042 0.691 0.403", "H 1.235 2.150 -0.126", "H 0.236 1.679 3.196", "H 1.424 1.583 2.204", "H -1.822 1.344 2.401", "H -2.706 -0.193 1.862"], "intermediate 1": ["Si -1.689 0.053 -3.215", "Si 0.411 -0.244 -2.209", "Si 0.242 -2.087 -0.739", "O 0.117 -1.300 2.011", "O 0.304 -0.702 0.689", "F -0.933 2.454 2.710", "O 2.618 0.655 1.029", "O 1.203 0.816 3.432", "O -1.424 1.213 0.721", "H -1.677 1.073 -4.301", "H -2.697 0.483 -2.207", "H -2.168 -1.226 -3.809", "H 1.376 -0.578 -3.298", "H 0.832 1.076 -1.655", "H 1.432 -2.715 -0.091", "H -1.094 -2.484 -0.201", "H 0.199 -3.064 -1.950", "H 0.481 -0.592 2.602", "H -0.767 0.432 0.672", "H 1.796 0.146 0.795", "H 2.601 1.434 0.454", "H 0.496 1.476 3.279", "H 1.824 0.943 2.680", "H -1.174 1.919 1.853", "H -2.310 0.819 0.747"], "saddle 2": ["Si 0.757 0.792 -3.111", "Si 2.086 -0.196 -1.445", "Si 0.552 -1.835 -0.433", "O 0.433 -0.916 2.356", "O 1.076 -0.699 0.844", "F 0.337 2.854 2.966", "O -2.270 -0.809 2.208", "O -2.520 1.213 0.396", "O 0.092 1.832 0.786", "H -0.217 1.737 -2.499", "H 1.545 1.555 -4.120", "H -0.024 -0.241 -3.846", "H 2.813 0.905 -0.752", "H 3.132 -1.019 -2.126", "H 0.795 -3.065 0.393", "H -0.903 -1.500 -0.480", "H 0.648 -2.528 -1.807", "H 0.826 -1.781 2.568", "H 0.229 2.414 2.054", "H -1.282 -0.914 2.251", "H -2.598 -1.659 1.877", "H -2.505 0.437 1.013", "H -2.623 0.829 -0.488", "H 0.493 0.924 0.794", "H -0.871 1.672 0.600"], "the products' complex": ["Si -1.499 -1.143 -0.441", "Si 0.819 -1.213 -0.036", "Si 1.563 -0.923 -3.059", "O 1.265 -0.330 -1.566", "O -0.141 1.816 3.108", "F 0.398 -2.110 1.535", "O -0.754 -0.880 3.581", "O 0.666 2.279 -1.379", "O -1.155 2.620 0.630", "H -2.231 -0.501 0.690", "H -2.067 -2.518 -0.570", "H -1.884 -0.403 -1.677", "H 1.600 -2.422 -0.426", "H 1.462 -0.165 0.796", "H 0.455 -1.803 -3.526", "H 1.703 0.207 -4.012", "H 2.814 -1.729 -3.090", "H 0.922 1.321 -1.453", "H -0.380 0.873 3.248", "H -0.350 -1.365 2.820", "H -1.708 -1.017 3.484", "H -0.515 2.468 -0.110", "H 1.483 2.742 -1.142", "H -0.506 2.045 2.224", "H -1.962 2.152 0.370"]}, "run_times": ["search by a learned potential (OrbMol-v2) plus a model of solvation (25 atoms): 622 s on 32 vCPUs (AMD EPYC).", "convergence of saddles, with the descents to their ends, by B3LYP-D4 in C-PCM water, in PySCF, 5 runs (25 atoms): 332 to 941 s each on 8 vCPUs (AMD EPYC).", "relaxation of the lowest candidates by B3LYP-D4 in C-PCM water, in PySCF, 3 runs (25 atoms): 314 to 391 s each on 8 vCPUs (AMD EPYC, Intel Xeon).", "vibrations by B3LYP-D4 in C-PCM water, in PySCF, 5 runs (25 atoms): 502 to 1,524 s each on 16 vCPUs (AMD EPYC, Intel Xeon).", "def2-TZVPD single points in PySCF, in four functionals in SMD water, and in ωB97M-V also in C-PCM and a vacuum, 11 runs (3 to 25 atoms): 18 to 979 s each on 4 vCPUs (AMD EPYC).", "search by a learned potential (OrbMol-v2) plus a model of solvation, 3 runs (11 to 14 atoms): 46 to 355 s each on 16 vCPUs (AMD EPYC).", "relaxation of the lowest candidates by B3LYP-D4 in C-PCM water, in PySCF, 5 runs (3 to 14 atoms): 17 to 152 s each on 4 vCPUs (AMD EPYC).", "vibrations by B3LYP-D4 in C-PCM water, in PySCF, 5 runs (3 to 14 atoms): 7 to 247 s each on 4 vCPUs (AMD EPYC).", "search by a learned potential (OrbMol-v2) plus a model of solvation, 2 runs (3 to 4 atoms): 10 to 60 s each on 4 vCPUs (AMD EPYC)."]}